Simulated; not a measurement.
{"formula": "Cs2BeHfS4", "space_group": "Fddd", "property": "spin–orbit splittings at the band edges", "method": {"name": "r²SCAN with spin–orbit coupling", "program": "dft", "known_error": "In our tests on 11 semiconductors with no atom heavier than tellurium, r²SCAN's split-off energies were typically 5% under the measured ones (in Carrier and Wei, arXiv:cond-mat/0403409), while its gaps are usually too narrow, and its spin splittings have had only one test against measurement (Sakano et al., arXiv:1205.3005)."}, "notes": ["The bands, and so the gap, were made self-consistent with spin–orbit coupling, with no atom moved.", "The crystal has an inversion, which with time reversal keeps every level twofold, so no band's spins are split.", "Coordinates of k are in the reciprocal axes of the conventional cell.", "The remaining notes are on the crystal's structure and ground state.", "The gap in r²SCAN+rVV10 is typically 20 to 30% too narrow, by our tests."], "values": {"r²SCAN_gap_without_the_coupling_eV": 3.29, "r²SCAN_gap_with_the_coupling_eV": 3.28, "valence_top_at": "Γ", "conduction_bottom_at": "near k = (0.06, 0.99, 0.99)", "valence_spin_splitting_meV": 0, "valence_spin_splitting_coefficient_α_eV_Å": 0, "conduction_spin_splitting_meV": 0, "conduction_spin_splitting_coefficient_α_eV_Å": 0}, "structure": {"origin_choice": 2, "cell": {"a": 5.661, "b": 13.914, "c": 24.891}, "sites": [["Cs", "16g", 0.125, 0.125, 0.449], ["Be", "8a", 0.125, 0.125, 0.125], ["Hf", "8b", 0.125, 0.125, 0.625], ["S", "32h", 0.099, 0.2849, 0.325]], "relaxed_in": "r²SCAN+rVV10", "starting_structure": "a calculated one from the Alexandria database"}, "ground_state": {"method": "r²SCAN+rVV10", "program": "dft", "energy_above_hull_meV_per_atom": 85, "magnetic_order": "none"}, "notes_on_the_results": {"notes": ["Without the coupling, neither edge is a threefold level that lies clear of the other bands, so no split-off energy is given."]}, "run_times": {"this_property": ["r²SCAN single point, 2 runs (16 atoms): 13 s (20 k-points) and 33 s (80 k-points) on 4 vCPUs (Intel Xeon).", "r²SCAN single point with band energies (16 atoms, 20 k-points, bands at 63 k-points): 20 s on 16 vCPUs (Intel Xeon).", "r²SCAN single point with band energies, 2 runs (16 atoms, 20 k-points): 24 s (bands at 14 k-points) and 33 s (bands at 18 k-points) on 4 vCPUs (Intel Xeon).", "r²SCAN+SOC single point with band energies (16 atoms, 20 k-points, with a search for the band edges over many further k-points): 50 s on 16 vCPUs (Intel Xeon).", "Together these used 26 vCPU-minutes."]}}